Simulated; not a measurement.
{"formula": "RbTl2PuCl6", "space_group": "P2_1/c", "property": "relaxed structure and formation energy", "method": {"name": "r²SCAN+U (U = 1 eV on Pu)", "program": "dft", "known_error": "On 18 oxides and halides of Np and Pu in our tests, each left out of the fit of its elements' energies, it missed measured formation enthalpies by 0.04 eV per atom on average, but, partly against estimated enthalpies, it put some halides 0.05 to 0.27 too low."}, "notes": ["A learned potential took the relaxation's first steps, and DFT finished it. No distortion of lower symmetry was looked for, except any that an order of spins or orbitals brings, so the crystal may be unstable against one.", "The values with spin–orbit coupling rest on a further run, with no atom moved and the spins started along c. All the others leave it out.", "The hull is built from a list of measured and predicted phases of these elements, in the same method. Most of those were relaxed by a learned potential and then loosely by DFT, which in a few left the potential's cell as it was.", "The energies of the metals with a U, and of O₂, F₂ and Cl₂, each have a shift that is fitted to measured formation enthalpies.", "The density takes Pu's mass number as 244.", "A label such as Cl1 counts that element's sites, in the structure's order.", "The formation energy is relative to bcc Rb, hcp Tl, Pu's fitted energy and Cl₂'s fitted energy.", "Our list of phases has no other structure of this formula, so none was compared.", "The moments on plutonium are the spins alone, without the orbital moment, which opposes the spin and is usually as large or larger. The real moments on plutonium, and their order, may be quite different, or they may vanish. With five 5f electrons plutonium's real moment is about 1 μB at most, and with six it is zero, so a larger spin here doesn't mean a larger real moment.", "Plutonium has no stable isotope, so this crystal is radioactive.", "The formation energy isn't corrected for spin–orbit coupling.", "In our tests on NpO₂ and PuO₂, the gap in r²SCAN+U was 0.9 to 1.4 eV too narrow (against the measured gaps in McCleskey et al., J. Appl. Phys. 113, 013515, 2013).", "With spin–orbit coupling a gap in r²SCAN+U is usually too narrow, so it needn't be nearer the real one than the gap without.", "r²SCAN+U can choose the wrong magnetic order, or give one to a crystal that really has none."], "caution": "Some of these results are doubtful; see the notes after them.", "structure": {"cell": {"a": 7.477, "b": 8.416, "c": 12.675, "beta": 121.66}, "sites": [["Rb", "2a", 0, 0, 0], ["Tl", "4e", 0.2032, 0.0708, 0.7313], ["Pu", "2d", 0.5, 0, 0.5], ["Cl", "4e", 0.1531, 0.1591, 0.4619], ["Cl", "4e", 0.2491, 0.7337, 0.4083], ["Cl", "4e", 0.4151, 0.0808, 0.2698]], "relaxed_in": "r²SCAN+U (U = 1 eV on Pu)", "before_relaxation": {"source": "a calculated one from the Alexandria database", "space_group": "P2_1/c", "cell": {"a": 7.663, "b": 8.406, "c": 13.162, "beta": 123.05}, "sites": [["Rb", "2a", 0, 0, 0], ["Tl", "4e", 0.2078, 0.0576, 0.7248], ["Pu", "2d", 0.5, 0, 0.5], ["Cl", "4e", 0.1637, 0.161, 0.4678], ["Cl", "4e", 0.2424, 0.7403, 0.4084], ["Cl", "4e", 0.4088, 0.084, 0.2757]]}}, "values": {"formation_energy_eV_per_atom": -1.916, "energy_above_hull_meV_per_atom": 27, "band_gap_eV": 2.04, "gap_is_direct": false, "least_direct_gap_eV": 2.05, "density_g_per_cm3": 4.65, "volume_Å3_per_atom": 33.94, "magnetic_order": "ferromagnetic", "kind_of_order_is_decided_in_this_method": false, "net_moment_μB_per_formula_unit": 5.0, "band_gap_with_spin_orbit_eV": 1.84, "dimensions_of_bonding": 3, "is_polar": false, "nearest_neighbours_Å": {"Pu–Cl": 2.73, "Tl–Cl": 3.13, "Rb–Cl": 3.22}, "neighbours": {"Rb": "6 Cl (2 at 3.22, 2 at 3.26 and 2 at 3.31 Å) [RbCl₆ octahedron, angles 76 to 104°]", "Tl": "6 Cl at 3.13 to 3.32 Å [1 more Cl at 3.87 Å]", "Pu": "6 Cl (4 at 2.73 and 2 at 2.76 Å) [PuCl₆ octahedron]", "Cl1": "1 Pu at 2.73 Å, 2 Tl at 3.16 and 3.32 Å and 1 Rb at 3.22 Å", "Cl2": "1 Pu at 2.76 Å, 2 Tl at 3.30 and 3.32 Å and 1 Rb at 3.31 Å", "Cl3": "1 Pu at 2.73 Å, 2 Tl at 3.13 and 3.25 Å and 1 Rb at 3.26 Å"}, "lowest_mixture_of_other_formulas": [{"formula": "Rb2PuCl5", "space_group": "Pnma", "share_of_atoms": 0.4, "formation_energy_eV_per_atom": -2.41, "structure_is_from": "the Materials Project"}, {"formula": "Tl2PuCl5", "space_group": "Pnma", "share_of_atoms": 0.4, "formation_energy_eV_per_atom": -1.865, "structure_is_from": "Alexandria"}, {"formula": "TlCl", "space_group": "Cmcm", "share_of_atoms": 0.2, "formation_energy_eV_per_atom": -1.166, "structure_is_from": "the Materials Project"}], "energy_above_that_mixture_meV_per_atom": 27}, "notes_on_the_results": {"notes": ["Through its 6 Cl, Tl shares edges with 1 Tl and 2 Pu, and corners with 4 Tl (Tl–Cl–Tl 108 to 138°) and 2 Pu. Through its 6 Cl, Pu shares edges with 4 Tl, and corners with 4 Tl. That count leaves out Rb.", "The magnetic order is undecided, since the lowest states are too close to rank with confidence. The spins lie 7.5 Å or more apart and hardly couple, so they would be paramagnetic at all but the lowest temperatures.", "Occupations of the f shells' natural orbitals, out of 1 for each spin, with U = 1 eV on Pu: Pu, majority 1.00, 0.99 × 4, 0.07 × 2 and minority 0.04 × 2, 0.03, 0.02, 0.01 × 2, 0.00. These 5f orbitals are found without spin–orbit coupling, which would mix them, so the real states are combinations of them.", "The electrons with a U may settle in several states, and this is the lowest that a search found in this cell.", "The band gap is indirect, from Γ to the zone-boundary point k = (0.5, 0, 0). Both edges of the gap belong to the majority spin. The least direct gap within one spin lies at the zone-boundary point k = (0.5, 0, 0). Here k is in the reciprocal axes of the conventional cell."]}, "run_times": {"relaxation_and_ground_state": ["The learned potential PET-OMat, first guess at the structure, which DFT may not use (20 atoms): 14 s on 4 vCPUs (Intel Xeon).", "r²SCAN+U single point, 10 runs (spin-polarised): from 22 s (20 atoms, 18 k-points, light settings) to 85 s (20 atoms, 18 k-points) on 16 vCPUs, summing to 7.6 min.", "r²SCAN+U single point, 3 runs (20 atoms, 12 k-points, spin-polarised, light settings): 70 to 95 s each on 4 vCPUs (Intel Xeon), summing to 4.2 min.", "r²SCAN+U search for the lowest filling of the orbitals, 2 runs (20 atoms, 4 k-points, spin-polarised, light settings): 77 s to 8.9 min each on 4 vCPUs (Intel Xeon).", "r²SCAN+U relaxation, 4 runs (spin-polarised): from 4.2 min (20 atoms, 72 k-points, 2 steps) to 13 min (40 atoms, 36 k-points, 2 steps) on 16 vCPUs (Intel Xeon), summing to 37 min.", "r²SCAN+U single point with band energies, 3 runs (20 atoms, spin-polarised): from 38 s (12 k-points, bands at 15 k-points) to 2.4 min (72 k-points, bands at 22 k-points) on 16 vCPUs (Intel Xeon), summing to 5.3 min.", "r²SCAN+U+SOC single point with band energies, 2 runs (20 atoms, 12 k-points): 11 min (bands at 15 k-points) and 45 min (with a search for the band edges over many further k-points) on 16 vCPUs (Intel Xeon).", "Together these used 29 vCPU-hours."]}}